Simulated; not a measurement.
{"formula": "CsLi2Cl3", "space_group": "Pbcn", "property": "band gap under pressure", "method": {"name": "r²SCAN+rVV10, from cells of slightly less and more volume with the shape and atoms relaxed, at 0 K", "program": "dft", "known_error": "In our tests of r²SCAN on nine mostly stiff crystals without moments, the gap's dE/d ln V was on average 1.0 eV from the measured one and its dE/dP 7 meV per GPa, though a soft crystal's error per GPa can be many times that."}, "notes": ["The remaining notes are on the crystal's structure and ground state.", "The gap of a halide in r²SCAN+rVV10 is typically 25 to 35% too narrow, by our tests."], "values": {"gap_slope_with_pressure_meV_per_GPa": 197, "gap_slope_with_log_volume_eV": -4.17, "least_direct_gap_slope_with_log_volume_eV": -4.17, "hydrostatic_bulk_modulus_GPa": 21.1}, "structure": {"cell": {"a": 12.282, "b": 7.302, "c": 6.75}, "sites": [["Cs", "4c", 0, 0.1893, 0.25], ["Li", "8d", 0.1864, 0.3526, 0.7378], ["Cl", "4c", 0, 0.6786, 0.25], ["Cl", "8d", 0.2436, 0.0992, 0.5557]], "relaxed_in": "r²SCAN+rVV10", "starting_structure": "a calculated one from the Materials Project"}, "ground_state": {"method": "r²SCAN+rVV10", "program": "dft", "energy_above_hull_meV_per_atom": 1, "band_gap_eV": 6.2, "magnetic_order": "none"}, "notes_on_the_results": {"notes": ["With 2% less and more volume (steps of 0.02 in ln V), and the shape and atoms relaxed, the pressure changes by +0.44 and −0.41 GPa, which is a bulk modulus of 21.1 GPa. Each 1% of volume changes a by 0.34%, b by 0.40% and c by 0.26%.", "The r²SCAN+rVV10 gap changes by +86 meV when squeezed and by −80 meV when stretched, so dE/d ln V is −4.17 eV and dE/dP is 197.4 meV per GPa.", "The gap stays direct, so the least direct gap has nearly the same slope."]}, "run_times": {"this_property": ["r²SCAN+rVV10 relaxation in a fixed cell, 6 runs (24 atoms, 64 k-points): from 15 s (1 step) to 25 s (3 steps) on 16 vCPUs (AMD EPYC), summing to 2.0 min.", "r²SCAN+rVV10 single point with band energies, 3 runs (24 atoms, 18 k-points, bands at 33 k-points): 9 to 15 s each on 16 vCPUs (AMD EPYC), summing to 37 s.", "Together these used 42 vCPU-minutes."]}}